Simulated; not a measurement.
{"formula": "Pd3Zn10", "space_group": "Cm", "property": "plasma frequency and Fermi velocity", "method": {"name": "r²SCAN", "program": "The DFT code and BoltzTraP2 26.3.1", "known_error": "In our tests on 28 metals, its plasma frequencies missed the measured ones by 13% in the median and were mostly too high, most of all in the magnets Fe and FeSn, at 1.7 and 2.6 times the measured."}, "notes": ["BoltzTraP2 interpolated the bands from 9713 irreducible k-points. The sums over the Fermi surface are at 300 K, without spin–orbit coupling. The plasma frequency is Drude's, unscreened. All electrons are taken to have one mean free path λ, which isn't calculated. Correlations that make electrons heavier are left out."], "structure": {"cell": {"a": 9.013, "b": 12.779, "c": 7.758, "beta": 124.37}, "sites": [["Pd", "2a", 0, 0, 0], ["Pd", "2a", 0.3631, 0, 0.6816], ["Pd", "4b", 0.0481, 0.3281, 0.3618], ["Pd", "4b", 0.1841, 0.1827, 0.9829], ["Zn", "2a", 0.0079, 0, 0.3566], ["Zn", "2a", 0.1091, 0, 0.752], ["Zn", "2a", 0.3578, 0, 0.1489], ["Zn", "2a", 0.604, 0, 0.5874], ["Zn", "2a", 0.7091, 0, 0.984], ["Zn", "2a", 0.7148, 0, 0.3389], ["Zn", "4b", 0.0338, 0.3234, 0.7001], ["Zn", "4b", 0.1792, 0.1733, 0.624], ["Zn", "4b", 0.2482, 0.1127, 0.3412], ["Zn", "4b", 0.3151, 0.3117, 0.3167], ["Zn", "4b", 0.361, 0.3629, 0.689], ["Zn", "4b", 0.4221, 0.3199, 0.0639], ["Zn", "4b", 0.4845, 0.1333, 0.9922]], "relaxed_in": "r²SCAN", "starting_structure": "a calculated one from the Materials Project"}, "values": {"plasma_frequency_eV": 4.88, "rms_fermi_velocity_1e5_m_per_s": 6.9, "resistivity_times_mean_free_path_1e-16_ohm_m2": 15.2, "lowest_plasma_frequency_eV": 4.62, "highest_plasma_frequency_eV": 5.2, "resistivity_times_mean_free_path_along_best_axis_1e-16_ohm_m2": 14.1, "resistivity_times_mean_free_path_along_worst_axis_1e-16_ohm_m2": 16.3}, "ground_state": {"method": "r²SCAN", "program": "dft", "energy_above_hull_meV_per_atom": 7, "magnetic_order": "none"}, "notes_on_the_results": {"notes": ["The plasma frequency is 5.20 eV at 13° from c, 4.81 along b and 4.62 at 13° from the normal to the bc plane, with a root mean square of 4.88. On their own k-mesh, these sums have 0.27 states per eV and atom at the Fermi level.", "The resistivity times λ is 14.1 × 10⁻¹⁶ Ω m² at 16° from c, 15.5 along b and 16.3 at 16° from the normal to the bc plane, with a harmonic mean of 15.2."]}, "run_times": {"this_property": ["r²SCAN single point with band energies, 25 runs (26 atoms, 108 k-points): from 44 s (bands at 63 k-points) to 15 min (bands at 883 k-points) on 16 vCPUs, summing to 2.4 h.", "BoltzTraP2, band interpolation and Boltzmann transport, 4 runs (26 atoms, 7 bands): from 8 s (476 irreducible k-points) to 11 s (1,208 irreducible k-points) on 4 vCPUs (AMD EPYC), summing to 38 s.", "BoltzTraP2, band interpolation and Boltzmann transport, 2 runs (26 atoms, 7 bands): 31 s (3,368 irreducible k-points) and 4.4 min (9,713 irreducible k-points) on 32 vCPUs (AMD EPYC).", "Together these used 41 vCPU-hours."]}}